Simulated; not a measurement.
{"formula": "InTaO4", "space_group": "P2/c", "property": "a calculation that gave no result", "of": {"calculation": "a search for hops in a learned potential", "settings": {"ion": "O", "by": "interstitial"}}, "method": {"name": "a search for hops in a learned potential, for the crystal as relaxed in r²SCAN", "program": "UPET 0.3.1, and the DFT code"}, "notes": ["The remaining notes are on the crystal's structure and ground state.", "In a wide-gap oxide of Ti, V, Nb, Ta, Mo or W, the gap in r²SCAN is typically 0 to 15% below the measured edge of absorption, by our tests."], "structure": {"cell": {"a": 4.843, "b": 5.799, "c": 5.168, "beta": 91.31}, "sites": [["In", "2e", 0, 0.1772, 0.25], ["Ta", "2f", 0.5, 0.6733, 0.25], ["O", "4g", 0.2404, 0.1202, 0.5994], ["O", "4g", 0.2856, 0.3969, 0.0633]], "relaxed_in": "r²SCAN", "starting_structure": "a measured one from the Crystallography Open Database"}, "ground_state": {"method": "r²SCAN", "program": "dft", "energy_above_hull_meV_per_atom": 0, "magnetic_order": "none"}, "notes_on_the_results": {"notes": ["No barrier is given for interstitial O, since the search in the learned potential failed to reach the saddle of a hop that may decide the barrier, and a second search, in PET-OMat, gave no sound path either. So DFT had no sound path to calculate. The search ran in the learned potential PET-MAD, in a supercell of 48 atoms that repeats every 9.1 Å, with the crystal's lattice held. The interstitial and its saddles were then relaxed again in a cell of 288 atoms (15.5 Å), whose energies are given. The potential has no notion of charge. The interstitial can rest in several forms. Form A is at (0.44, 0.05, 0.52), with 1 Ta at 2.03 Å and 1 O at 1.51 Å. Form B, which is 0.05 eV higher, is at (0.33, 0.03, 0.65), with 1 Ta at 2.07 Å, 1 In at 2.20 Å and 1 O at 1.47 Å. Form C, which is 0.05 eV higher, is at (0.17, 0.23, 0.58), with 1 Ta at 1.99 Å, 1 In at 2.10 Å and 1 O at 1.47 Å. Form D, which is 0.22 eV higher, is at (0.17, 0.55, 0.41), with 1 Ta at 2.00 Å and 1 O at 1.48 Å. Energies are counted from the interstitial's lowest form. The interstitial's lowest hops are one from form A to form C, in which 2 atoms move together, by 1.12 and 0.75 Å, with its saddle at 0.16 eV; one from form B to form C, in which 2 atoms move together, by 3.15 and 0.75 Å, at 0.70 eV (1.19 in the smaller cell); one from form D to form D, in which 2 atoms move together, by 2.78 and 0.99 Å, at 0.93 eV in the smaller cell; one from form A to form D, in which 2 atoms move together, by 2.47 and 0.99 Å, at 1.09 eV in the smaller cell; one from form B to form C, in which 2 atoms move together, by 2.47 and 0.75 Å, at 1.11 eV. A saddle that is given only for the smaller cell couldn't be followed into the larger. Of 40 candidate hops, 12 were followed to a saddle. As the potential relaxes them, without DFT, the hops that it followed to a saddle cross the crystal along a at 1.11 eV, which is at best an upper limit. That figure doesn't count as a value. Halfway along, and roughly relaxed by the potential in the smaller cell, 3 hops whose saddles weren't reached lie at 0.09 eV, 0.15 eV and 0.38 eV. The search broke down there, so that is no result. 2 of their bands had their highest images at 2.30 eV and 55.26 eV when given up, which is no result either. The search was then repeated with PET-OMat as the potential. As the potential relaxes them, without DFT, the hops that it followed to a saddle cross the crystal along c at 0.74 eV, which is at best an upper limit. That figure doesn't count as a value. As the potential relaxes it, a form of the interstitial has equivalent places 0.7 Å apart, which the search counts as one. No saddle was sought for the step between them, so if the path needs that step, the barrier may be higher. Halfway along, and roughly relaxed by the potential in the smaller cell, one hop whose saddle wasn't reached lies at 0.25 eV. The search broke down there, so that is no result. Its band had its highest image at 1.14 eV when given up, which is no result either. Every barrier, place, length and energy here, but the perfect crystal's, comes from structures that the learned potential relaxed and DFT didn't. Fixed settings of the search for hops, unless a run says otherwise: BFGS relaxes the defect's forms to 0.015 eV/Å or for 150 steps, whichever comes first. A band starts with 5 to 9 images between its ends, and has springs of 1 eV/Å² and the improved tangent. FIRE moves it to 0.3 eV/Å or for 25 steps, and then, with its top image climbing and looser limits for the others, to 0.04 eV/Å or for 80 steps. A band that passes a resting place is split there. A top image that hasn't settled is then moved on its own, by BFGS. A hop is given up if its ends relax to other places, if over 0.12 eV/Å is left on its top image, or if an atom jumps over 2.2 Å between images. In a larger cell BFGS relaxes each form and saddle to 0.01 eV/Å or for 110 steps, with a saddle kept from moving along its band. Any band still running 120 minutes into the search is stopped, and so is any relaxation at 180 minutes. Within one search, any second potential only recalculates the energies, with no atom moved, and its figures aren't given here.", "In hindsight, the atoms don't move in step in the hops whose moves are 2.47 and 0.99 Å; and 2.47 and 0.75 Å, though they're said to move together. At the top of each path, at least one of them has under a third of the fastest one's pace, for the length of its move."]}, "run_times": {"this_calculation": ["The learned potential PET-MAD, relaxations and nudged elastic bands for an interstitial's hops (49 atoms, at least 12 paths, minima and saddles relaxed again with 289 atoms): 84 min on 16 vCPUs (AMD EPYC).", "The learned potential PET-OMat, relaxations and nudged elastic bands for an interstitial's hops (49 atoms, at least 18 paths, minima and saddles relaxed again with 289 atoms): 63 min on 16 vCPUs (AMD EPYC).", "Together these used 39 vCPU-hours."]}}